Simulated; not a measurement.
{"material": "amorphous SiO₂/largely crystalline HfO₂ with an oxide layer of 75% B and 25% Sm", "family": "dipole layers between amorphous silica and largely crystalline hafnia", "design": {"dopant": "Sm", "codopant": "B", "share": 75}, "added_cations_1e14_per_cm2": {"B": 5.44, "Sm": 1.81}, "method": "Learned potentials made this structure. NEP89 quenched the two films, and PET-MAD relaxed them, and then, with every mass set to 25 u, melted the middle of the stack at 5000 K, held it at 3200 K for 4.5 ps, cooled it to 1400 K in 9 ps and then to 100 K, and relaxed it. r²SCAN in our DFT code at 500 eV (PAW, Γ point, dipole correction) then relaxed it for up to 12 steps, towards 0.12 eV/Å. Atoms tagged 0 stayed where the potentials put them, and those tagged 2 moved as one body. The undoped stacks' and crystalline oxides' values were calculated beforehand in our DFT code, with the same PAW files. A threshold shift is the vacuum step of a blank, which is the same stack with a layer of HfO₂, less this stack's. The learned potential is poor for open 4f shells, so it melted Y in place of Sm, and only the DFT relaxation tells the two apart. There Sm is trivalent, with its 4f electrons held in the core, so their levels are left out of the gap.", "check_against_measurements": "This method missed its check: for six elements, differences between mean shifts were 0.32 V off, where 0.25 was allowed and predicting no change gives 0.44. That supports a large change's direction, and not its size. The other quantities are unchecked. No measured shift was compared for B. No measured shift was compared for Sm.", "limits": "There is no silicon channel, gate metal or fixed charge, and the layer was put at the interface by hand. The potentials have no explicit long-range electrostatics. PET-MAD's energies favour large dipoles more than r²SCAN's do, so it probably exaggerates differences between layers. The slab's free faces can set its gap. The melt's height is fixed by an assumed volume for each oxide, which the added thickness mostly repeats.", "note": "This is one small glass. Its step scatters from glass to glass by 0.6 to 1.2 V, depending on the layer, so only the mean of many is a prediction. A state's shares are as our DFT code divides it among the atoms, and another division would give other shares.", "caution": "Some of these results are doubtful; see the notes after them.", "zero_of_the_shifts": "The blank only adds HfO₂ to HfO₂, which should shift nothing, yet its vacuum step lies 0.26 ± 0.05 V from that of the stack with no layer, for an unknown cause. So the zero of these shifts is unsure by about that much, and those from the blank were mostly more negative than the measured ones. This layer's mean shift is negative from the blank and positive from the stack with no layer, so the calculation doesn't show which way it moves a threshold.", "threshold_shift_of_all_cells_V": {"mean": -0.208, "standard_error": 0.078, "cells": 127, "mean_from_the_stack_with_no_layer": 0.052}, "r2SCAN": {"vacuum_step_hafnia_less_silica_eV": -1.893, "slab_gap_eV": 3.681, "highest_filled_state_shares": {"Si": 0.03, "O": 0.96, "Hf": 0.0, "B": 0.0, "Sm": 0.01}, "lowest_empty_state_shares": {"Si": 0.0, "O": 0.46, "Hf": 0.54, "B": 0.0, "Sm": 0.0}, "threshold_shift_V": 0.475, "largest_force_left_eV_per_angstrom": 0.114, "dopants": {"B": {"effective_coordination_number": 2.98, "oxygen_bond_angstrom": 1.367, "share_of_its_oxygens_on_Si": 0.33, "share_of_its_oxygens_on_Hf": 0.47}, "Sm": {"effective_coordination_number": 6.45, "oxygen_bond_angstrom": 2.364, "share_of_its_oxygens_on_Si": 0.67, "share_of_its_oxygens_on_Hf": 0.33}}, "Si_O_Si_bridges": 43, "oxygens_on_one_Si": 11, "O_O_bonds": 0}, "structure_from_the_learned_potentials": {"cell_angstrom": [10.5, 10.5, 29.0], "elements": "Si O O Si Si Si Si O O Si Si O Si O O O O O O Si O O Si O O O O Si O Si O Si O O O O O O Si O O O Si O Si O Si Si O Si O Si Si O O Si O O O O O O O Si O Si O O O O O O O O O Hf Hf Hf O O O Hf O Hf O Hf O Hf Hf Hf O O O Hf O O Hf Hf O O Hf Hf O O O Hf O O Hf O O Hf O O O O O Hf Hf O O Hf O O Hf O O Hf Hf O O O O O O O O O O O Hf O O O O B O Sm O B O O B O B O O Sm O O B O O B", "tags": "00011000001101010111011001100101111101110100111110001101111001001010101012121222221222212211211211212121112211121121212211221222211121121121112211111111111111111111", "positions_angstrom": [[0.76, 0.581, 6.057], [4.452, 4.374, 8.223], [8.65, 3.185, 6.946], [4.436, 4.952, 12.084], [9.251, 4.672, 10.681], [4.683, 7.5, 6.756], [5.706, 1.906, 6.15], [0.191, 9.733, 6.764], [2.17, 0.05, 5.405], [8.631, 1.666, 6.357], [7.053, 6.702, 11.059], [3.476, 7.725, 10.828], [9.533, 9.768, 7.906], [6.433, 1.722, 14.62], [4.379, 6.017, 6.144], [8.718, 1.664, 13.316], [1.183, 1.844, 6.982], [1.801, 10.375, 10.906], [9.29, 4.199, 13.954], [7.349, 0.872, 13.588], [5.341, 3.475, 5.885], [5.797, 10.291, 9.589], [7.406, 8.69, 15.184], [3.704, 10.429, 7.66], [3.813, 7.754, 8.112], [4.334, 10.105, 11.816], [10.293, 5.828, 11.233], [9.352, 4.511, 7.55], [2.787, 3.875, 6.246], [2.149, 2.106, 13.788], [4.206, 8.718, 5.766], [9.66, 2.918, 13.035], [10.134, 9.998, 9.396], [5.62, 6.076, 11.784], [0.219, 4.863, 15.751], [6.735, 0.477, 12.114], [7.197, 1.58, 5.607], [6.21, 8.4, 11.456], [3.2, 4.43, 9.283], [7.745, 5.154, 10.935], [8.646, 0.603, 7.6], [3.844, 4.226, 10.766], [1.56, 3.396, 7.194], [2.054, 3.38, 8.739], [2.881, 7.415, 9.396], [3.339, 5.848, 12.91], [9.876, 7.165, 12.028], [3.174, 0.641, 11.233], [1.522, 8.296, 9.21], [7.62, 7.162, 7.905], [9.89, 1.242, 5.364], [4.726, 0.668, 8.69], [5.889, 9.95, 11.178], [2.928, 1.677, 12.437], [8.622, 8.436, 7.902], [0.797, 9.282, 10.252], [7.098, 7.02, 9.441], [3.799, 1.314, 9.888], [0.669, 2.528, 13.402], [9.582, 4.357, 9.146], [0.354, 4.46, 6.915], [8.282, 7.332, 12.019], [4.675, 0.869, 5.43], [4.265, 4.461, 6.599], [7.787, 9.999, 14.347], [3.661, 10.243, 6.034], [2.459, 5.854, 9.231], [8.454, 5.859, 7.321], [0.143, 8.473, 11.496], [5.608, 1.663, 7.767], [8.759, 7.77, 15.151], [6.298, 7.531, 7.018], [0.555, 8.936, 17.647], [6.534, 1.54, 23.634], [5.071, 8.446, 19.948], [5.096, 1.539, 22.108], [5.996, 1.564, 16.546], [10.351, 5.034, 22.104], [6.208, 10.288, 21.821], [8.979, 5.033, 23.572], [3.682, 6.794, 21.629], [10.346, 1.538, 22.105], [7.921, 1.047, 17.155], [5.093, 8.54, 22.114], [3.68, 10.292, 21.626], [7.681, 10.287, 23.206], [8.94, 3.278, 21.621], [6.087, 6.729, 19.298], [7.684, 6.786, 23.206], [7.684, 3.283, 23.204], [3.994, 2.292, 16.867], [0.582, 7.62, 15.697], [3.723, 8.544, 23.586], [0.894, 4.697, 17.85], [7.534, 5.36, 20.149], [8.934, 6.788, 21.621], [4.093, 10.183, 19.433], [7.479, 10.054, 18.532], [1.282, 8.539, 23.633], [0.029, 5.111, 19.796], [2.431, 6.788, 23.21], [6.895, 3.49, 19.645], [6.217, 3.287, 21.813], [9.569, 10.297, 18.748], [10.43, 6.65, 17.767], [2.426, 2.404, 19.986], [0.968, 3.286, 21.813], [6.54, 5.034, 23.634], [9.506, 1.889, 18.541], [5.65, 0.269, 18.315], [0.421, 2.819, 17.514], [2.433, 3.286, 23.207], [2.1, 0.977, 14.938], [2.635, 3.917, 18.819], [0.96, 6.788, 21.82], [4.434, 1.63, 20.092], [0.958, 10.289, 21.82], [9.129, 6.557, 19.494], [2.429, 10.29, 23.21], [8.975, 8.538, 23.576], [8.552, 3.786, 18.331], [4.712, 8.304, 16.293], [3.724, 1.539, 23.582], [3.689, 3.285, 21.625], [3.0, 0.605, 16.653], [6.209, 6.789, 21.822], [1.287, 5.036, 23.633], [10.345, 8.539, 22.106], [5.1, 5.036, 22.109], [9.565, 3.311, 11.487], [6.968, 8.954, 16.758], [7.667, 8.115, 19.288], [8.93, 10.289, 21.619], [5.143, 4.887, 19.695], [2.479, 0.809, 18.714], [6.535, 8.538, 23.636], [4.727, 10.442, 15.858], [8.376, 4.447, 16.069], [1.282, 1.542, 23.635], [7.713, 1.629, 19.65], [4.28, 4.485, 17.532], [4.659, 4.537, 15.5], [3.728, 5.037, 23.578], [8.974, 1.533, 23.579], [4.938, 3.865, 13.192], [0.363, 7.725, 17.071], [5.028, 6.588, 17.561], [4.396, 7.85, 12.752], [10.465, 7.016, 13.59], [8.194, 4.76, 17.379], [2.514, 5.438, 16.89], [7.801, 5.989, 17.809], [4.244, 3.914, 14.382], [3.413, 7.729, 14.953], [9.493, 4.491, 15.275], [10.346, 8.34, 19.878], [3.472, 9.242, 17.67], [2.096, 5.903, 14.781], [0.375, 1.805, 20.02], [6.033, 8.025, 14.63], [10.027, 7.506, 14.794], [6.058, 3.334, 17.774], [2.891, 3.47, 14.376], [10.378, 9.204, 18.84]]}, "structure_after_r2SCAN": {"cell_angstrom": [10.5, 10.5, 29.0], "elements": "Si O O Si Si Si Si O O Si Si O Si O O O O O O Si O O Si O O O O Si O Si O Si O O O O O O Si O O O Si O Si O Si Si O Si O Si Si O O Si O O O O O O O Si O Si O O O O O O O O O Hf Hf Hf O O O Hf O Hf O Hf O Hf Hf Hf O O O Hf O O Hf Hf O O Hf Hf O O O Hf O O Hf O O Hf O O O O O Hf Hf O O Hf O O Hf O O Hf Hf O O O O O O O O O O O Hf O O O O B O Sm O B O O B O B O O Sm O O B O O B", "tags": "00011000001101010111011001100101111101110100111110001101111001001010101012121222221222212211211211212121112211121121212211221222211121121121112211111111111111111111", "positions_angstrom": [[0.76, 0.581, 6.057], [4.452, 4.374, 8.223], [8.65, 3.185, 6.946], [4.45, 4.83, 12.017], [9.167, 4.554, 10.667], [4.683, 7.5, 6.756], [5.706, 1.906, 6.15], [0.191, 9.733, 6.764], [2.17, 0.05, 5.405], [8.631, 1.666, 6.357], [7.009, 6.647, 11.021], [3.356, 7.763, 10.77], [9.533, 9.768, 7.906], [6.411, 1.492, 14.515], [4.379, 6.017, 6.144], [8.803, 1.414, 13.336], [1.183, 1.844, 6.982], [1.81, 10.252, 10.854], [9.068, 4.037, 13.798], [7.386, 0.66, 13.528], [5.341, 3.475, 5.885], [5.797, 10.254, 9.539], [7.325, 8.457, 15.121], [3.704, 10.429, 7.66], [3.813, 7.754, 8.112], [4.364, 10.08, 11.762], [10.232, 5.659, 11.274], [9.352, 4.511, 7.55], [2.787, 3.875, 6.246], [2.062, 2.009, 13.672], [4.206, 8.718, 5.766], [9.569, 2.765, 12.937], [10.118, 9.989, 9.403], [5.578, 6.001, 11.72], [-0.04, 4.64, 15.634], [6.817, 0.335, 12.031], [7.197, 1.58, 5.607], [6.179, 8.307, 11.369], [3.206, 4.4, 9.271], [7.678, 5.081, 10.909], [8.646, 0.603, 7.6], [3.867, 4.093, 10.714], [1.56, 3.396, 7.194], [2.054, 3.38, 8.739], [2.824, 7.392, 9.333], [3.302, 5.689, 12.787], [9.832, 7.056, 11.962], [3.164, 0.551, 11.17], [1.442, 8.223, 9.098], [7.62, 7.162, 7.905], [9.89, 1.242, 5.364], [4.726, 0.668, 8.69], [5.899, 9.866, 11.11], [2.853, 1.594, 12.341], [8.622, 8.436, 7.902], [0.776, 9.196, 10.191], [7.095, 6.966, 9.417], [3.784, 1.292, 9.867], [0.636, 2.608, 13.284], [9.582, 4.357, 9.146], [0.354, 4.46, 6.915], [8.247, 7.262, 11.976], [4.675, 0.869, 5.43], [4.265, 4.461, 6.599], [7.737, 9.755, 14.274], [3.661, 10.243, 6.034], [2.464, 5.82, 9.241], [8.454, 5.859, 7.321], [0.127, 8.333, 11.405], [5.608, 1.663, 7.767], [8.673, 7.53, 15.109], [6.298, 7.531, 7.018], [0.523, 8.66, 17.599], [6.283, 1.21, 23.428], [4.835, 8.14, 19.767], [4.845, 1.209, 21.902], [5.855, 1.273, 16.405], [10.1, 4.705, 21.898], [5.957, 9.958, 21.615], [8.728, 4.703, 23.366], [3.431, 6.465, 21.423], [10.095, 1.209, 21.899], [7.754, 0.757, 17.022], [4.842, 8.21, 21.908], [3.429, 9.962, 21.42], [7.43, 9.958, 23.0], [8.689, 2.949, 21.415], [5.877, 6.43, 19.165], [7.433, 6.457, 23.0], [7.433, 2.954, 22.998], [3.834, 2.025, 16.708], [0.501, 7.423, 15.627], [3.471, 8.214, 23.38], [0.69, 4.401, 17.679], [7.336, 5.041, 19.974], [8.683, 6.459, 21.416], [3.882, 9.879, 19.223], [7.306, 9.784, 18.502], [1.031, 8.21, 23.427], [-0.201, 4.792, 19.619], [2.18, 6.459, 23.005], [6.735, 3.176, 19.498], [5.966, 2.957, 21.607], [9.393, 9.985, 18.523], [10.275, 6.399, 17.637], [2.182, 2.073, 19.794], [0.716, 2.957, 21.607], [6.288, 4.705, 23.428], [9.32, 1.594, 18.273], [5.478, -0.04, 18.164], [0.249, 2.52, 17.283], [2.182, 2.957, 23.001], [1.929, 0.824, 14.755], [2.418, 3.595, 18.669], [0.709, 6.459, 21.614], [4.213, 1.311, 19.897], [0.707, 9.96, 21.614], [8.92, 6.265, 19.307], [2.178, 9.96, 23.004], [8.723, 8.209, 23.371], [8.377, 3.501, 18.136], [4.606, 8.022, 16.195], [3.473, 1.21, 23.376], [3.438, 2.956, 21.419], [2.848, 0.356, 16.443], [5.958, 6.46, 21.617], [1.036, 4.706, 23.427], [10.094, 8.21, 21.9], [4.849, 4.706, 21.904], [9.391, 3.126, 11.39], [6.859, 8.714, 16.678], [7.445, 7.821, 19.187], [8.679, 9.96, 21.413], [4.934, 4.576, 19.54], [2.281, 0.528, 18.484], [6.283, 8.208, 23.43], [4.594, 10.198, 15.681], [8.115, 4.208, 15.895], [1.03, 1.212, 23.429], [7.557, 1.308, 19.488], [4.096, 4.179, 17.424], [4.648, 4.293, 15.45], [3.477, 4.708, 23.372], [8.723, 1.204, 23.373], [4.954, 3.748, 13.124], [0.28, 7.472, 16.994], [4.835, 6.318, 17.442], [4.305, 7.783, 12.718], [10.401, 6.906, 13.52], [7.969, 4.486, 17.215], [2.338, 5.112, 16.745], [7.597, 5.717, 17.66], [4.241, 3.745, 14.299], [3.293, 7.503, 14.88], [9.242, 4.291, 15.128], [10.115, 8.05, 19.727], [3.314, 8.982, 17.466], [1.928, 5.644, 14.591], [0.144, 1.479, 19.807], [5.963, 7.783, 14.557], [9.943, 7.326, 14.737], [5.889, 3.024, 17.657], [2.882, 3.308, 14.28], [10.223, 8.926, 18.703]]}, "notes_on_the_results": {"known_limit": "Where our DFT code holds a lanthanide's 4f shell in the core, it uses pslibrary's PAW files with an added f projector. That projector was set by agreement with VASP, so a repeat in VASP isn't wholly independent. "}, "run_times": ["melt and quench of 2 cells with the learned potential PET-MAD, 64 runs (164 atoms): 2,184 to 7,458 s each on 4 vCPUs (AMD EPYC, Intel Xeon).", "r²SCAN relaxation in our DFT code, 128 runs (164 atoms): 127 to 865 s each on 16 vCPUs (AMD EPYC, Intel Xeon).", "HSE06 single point in our DFT code, 4 runs (164 atoms): 640 to 742 s each on 16 vCPUs (AMD EPYC, Intel Xeon)."]}